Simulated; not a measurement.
{"material": "amorphous Hf₀.₅Si₀.₅O₁.₂₂N₀.₅₂ on Si", "family": "amorphous insulators on silicon, germanium and other cubic channels", "design": {"channel": "Si", "host": "Si", "guest": "Hf", "share": 0.5, "nitrogen": 0.3}, "what": "one periodic stack of amorphous Hf₀.₅Si₀.₅O₁.₂₂N₀.₅₂ and Si(001), with two interfaces", "formula": "Hf23N28O66Si111", "method": "A stack is periodic, with two abrupt interfaces on Si(001), and has no native oxide, interlayer, hydrogen or fixed charge. The insulator has just enough extra anions to take the electrons of the faces' cut bonds. The insulator was melted and quenched between the faces by the learned potential PET-MAD, with every mass set to 25 u, under restraints that keep the channel whole, its back bonds free of anions, the anions apart and the film unpolarised. Then r²SCAN relaxed it for up to about eight steps at one k-point, with the channel's inner planes held, and lined up the two sides by the potentials at their atoms. The insulator's edges are medians over 6 cells of the glass alone, which PET-MAD quenched and r²SCAN relaxed. They are from PBE0 with 1/ε∞ of exact exchange, in one snapshot of PET-MAD's zero-point and 300 K vibrations. The channel's edges are HSE06's at r²SCAN's lattice, with the valence edge raised as spin–orbit coupling raises r²SCAN's. The code is our DFT code, but for the channel's lattice and spin–orbit shift and the glass's ε∞, which are VASP's.", "check_against_measurements": {"summary": "This method failed its check, against internal photoemission from one group on 12 channels and photoemission from seven groups on silicon. Between channels, a change in the insulator's conduction edge over the channel's valence edge was 0.68 eV off (root mean square), where 0.5 was allowed and predicting no change gives 0.70. A change of insulator was 0.69 eV off for electrons, against 0.64, and 0.87 for holes, against 0.92. Without silica, both were about twice as far off as predicting no change. Against internal photoemission, the conduction edges of insulators other than silica lay 0.5 eV too low on silicon, on average, and 0.5 eV too high on germanium. Barriers for holes were 0.7 eV too high on average, and Al₂O₃'s and HfO₂'s on silicon 0.9 to 2.3 eV too high. Nine of the alloy channels weren't compared, SiGe among them. The channel's gap, which the barrier for electrons subtracts, is unchecked, as are the density, the permittivity and the bonds.", "properties": {}}, "caveats": ["The potential feels no long-range field, and it sets where the ions near the interface end up, and so the interface's dipole. Melting eight pairs again in r²SCAN moved their mean barriers by up to 0.7 eV, and the standard errors leave that out.", "A stack has a gap if r²SCAN gives it over 0.3 eV at its one k-point. The others are averaged in, and the mean is unsound if they are the majority.", "By our own rule, a cell is partly crystallised if its cations' strongest Bragg peak is over half a perfect crystal's. Glassy ones have 0.15 to 0.4 of it, and some lie between.", "The hybrid's gaps of these glasses can miss those of real films by about 2 eV either way. Silica's is 9.9 eV against a measured 8.9 (Afanas'ev and Stesmans, 2000)."], "against_photoemission": "This very pair wasn't compared. In the check's Si₀.₅₇Hf₀.₄₃O₁.₂₆N₀.₄₉ on Si, the insulator's conduction edge over the channel's valence edge is 0.38 eV above one group's measured value, and the barrier for holes is 0.60 eV above one group's measured value. Nitrogen moves the valence edge, and this design may miss by another amount.", "this_stack": {"electron_barrier_ev": 1.132, "hole_barrier_ev": 3.242, "r2scan_gap_at_one_k_point_ev": 0.991}, "mean_of_all_stacks": {"electron_barrier_ev": 1.507, "hole_barrier_ev": 2.865, "percent_with_a_gap": 80.0}, "partly_crystallised": false, "strongest_bragg_peak_of_the_cations": 0.163, "mean_atom_of_the_channel_faces": {"bonds_to_insulator_anions": 2.0, "bonds_to_insulator_cations": 0.125, "bonds_along_the_face": 0.0, "share_with_under_four_bonds": 0.0}, "largest_force_left_ev_angstrom": 0.053, "quench_ps": 13.8, "structure_from_learned_potential": {"lattice_angstrom": [[10.88, 0.0, 0.0], [0.0, 10.88, 0.0], [0.0, 0.0, 32.35]], "sites_fractional": [["Si", 0.9998, 0.9754, 0.42], ["Si", 0.2632, 0.2839, 0.4265], ["Si", 0.029, 0.5185, 0.4228], ["Si", 0.2354, 0.7104, 0.4187], ["Si", 0.5148, 0.0186, 0.4182], ["Si", 0.724, 0.2137, 0.419], ["Si", 0.4775, 0.4802, 0.416], ["Si", 0.7872, 0.7753, 0.4327], ["Si", 0.1239, 0.3747, 0.3787], ["Si", 0.3709, 0.1355, 0.3814], ["Si", 0.1333, 0.8651, 0.3784], ["Si", 0.3759, 0.6193, 0.373], ["Si", 0.6258, 0.3681, 0.3791], ["Si", 0.8802, 0.1176, 0.3798], ["Si", 0.6328, 0.868, 0.3838], ["Si", 0.8811, 0.6308, 0.3838], ["Si", 0.9989, 0.2486, 0.3374], ["Si", 0.2528, 0.0025, 0.3383], ["Si", 0.9994, 0.7485, 0.3368], ["Si", 0.2456, 0.4957, 0.3346], ["Si", 0.4974, 0.2504, 0.3363], ["Si", 0.7506, 0.9946, 0.3378], ["Si", 0.5054, 0.7529, 0.3373], ["Si", 0.7533, 0.5031, 0.3397], ["Si", 0.125, 0.125, 0.2943], ["Si", 0.375, 0.375, 0.2943], ["Si", 0.125, 0.625, 0.2943], ["Si", 0.375, 0.875, 0.2943], ["Si", 0.625, 0.125, 0.2943], ["Si", 0.875, 0.375, 0.2943], ["Si", 0.625, 0.625, 0.2943], ["Si", 0.875, 0.875, 0.2943], ["Si", 0.0, 0.0, 0.2522], ["Si", 0.25, 0.25, 0.2522], ["Si", 0.0, 0.5, 0.2522], ["Si", 0.25, 0.75, 0.2522], ["Si", 0.5, 0.0, 0.2522], ["Si", 0.75, 0.25, 0.2522], ["Si", 0.5, 0.5, 0.2522], ["Si", 0.75, 0.75, 0.2522], ["Si", 0.125, 0.375, 0.2102], ["Si", 0.375, 0.125, 0.2102], ["Si", 0.125, 0.875, 0.2102], ["Si", 0.375, 0.625, 0.2102], ["Si", 0.625, 0.375, 0.2102], ["Si", 0.875, 0.125, 0.2102], ["Si", 0.625, 0.875, 0.2102], ["Si", 0.875, 0.625, 0.2102], ["Si", 0.0, 0.25, 0.1682], ["Si", 0.25, 0.0, 0.1682], ["Si", 0.0, 0.75, 0.1682], ["Si", 0.25, 0.5, 0.1682], ["Si", 0.5, 0.25, 0.1682], ["Si", 0.75, 0.0, 0.1682], ["Si", 0.5, 0.75, 0.1682], ["Si", 0.75, 0.5, 0.1682], ["Si", 0.125, 0.125, 0.1261], ["Si", 0.375, 0.375, 0.1261], ["Si", 0.125, 0.625, 0.1261], ["Si", 0.375, 0.875, 0.1261], ["Si", 0.625, 0.125, 0.1261], ["Si", 0.875, 0.375, 0.1261], ["Si", 0.625, 0.625, 0.1261], ["Si", 0.875, 0.875, 0.1261], ["Si", 0.9918, 0.0081, 0.0835], ["Si", 0.2466, 0.2456, 0.0846], ["Si", 0.9978, 0.5037, 0.0826], ["Si", 0.2444, 0.7513, 0.0851], ["Si", 0.501, 0.9994, 0.0825], ["Si", 0.7401, 0.2564, 0.0851], ["Si", 0.4969, 0.5059, 0.0849], ["Si", 0.7455, 0.7505, 0.0831], ["Si", 0.1148, 0.3632, 0.0435], ["Si", 0.3683, 0.1211, 0.041], ["Si", 0.1107, 0.8703, 0.0441], ["Si", 0.3625, 0.6213, 0.0442], ["Si", 0.6133, 0.3784, 0.0423], ["Si", 0.8516, 0.128, 0.0424], ["Si", 0.6167, 0.8666, 0.0389], ["Si", 0.8676, 0.6289, 0.0393], ["Si", 0.9633, 0.2649, 0.001], ["Si", 0.2642, 0.961, 0.0048], ["Si", 0.9609, 0.7864, 0.9985], ["Si", 0.2501, 0.4785, 0.0039], ["Si", 0.462, 0.2789, 0.0017], ["Si", 0.7478, 0.987, 0.9973], ["Si", 0.4653, 0.7545, 0.9994], ["Si", 0.7593, 0.4789, 0.0005], ["Si", 0.937, 0.917, 0.8437], ["N", 0.1587, 0.5475, 0.9724], ["O", 0.9703, 0.2353, 0.673], ["N", 0.286, 0.5565, 0.752], ["N", 0.4593, 0.7074, 0.6119], ["O", 0.0838, 0.0054, 0.4613], ["O", 0.19, 0.4068, 0.81], ["Hf", 0.4808, 0.5302, 0.5926], ["O", 0.2525, 0.6862, 0.8271], ["N", 0.6944, 0.6328, 0.5645], ["Si", 0.3193, 0.4405, 0.786], ["N", 0.7831, 0.8745, 0.8424], ["Hf", 0.3095, 0.5339, 0.4845], ["O", 0.897, 0.7754, 0.7674], ["O", 0.5755, 0.3495, 0.6078], ["N", 0.9173, 0.9342, 0.6737], ["Hf", 0.0432, 0.7856, 0.6513], ["O", 0.9981, 0.6585, 0.6889], ["N", 0.4326, 0.031, 0.9134], ["O", 0.9919, 0.0728, 0.6081], ["N", 0.1517, 0.5988, 0.4433], ["Hf", 0.6169, 0.6302, 0.5034], ["Si", 0.3895, 0.8548, 0.4879], ["Si", 0.7079, 0.1557, 0.7574], ["N", 0.2326, 0.1392, 0.6392], ["Si", 0.3263, 0.9251, 0.93], ["Si", 0.5606, 0.1099, 0.9309], ["O", 0.5225, 0.5723, 0.4536], ["Si", 0.0456, 0.4258, 0.7977], ["O", 0.0631, 0.3158, 0.5893], ["Hf", 0.7236, 0.2638, 0.8527], ["N", 0.6421, 0.5494, 0.6492], ["O", 0.4054, 0.8423, 0.6819], ["O", 0.1907, 0.24, 0.4681], ["O", 0.6196, 0.1154, 0.4356], ["N", 0.7643, 0.7371, 0.4835], ["O", 0.5364, 0.537, 0.8928], ["Si", 0.613, 0.6131, 0.9278], ["Hf", 0.5425, 0.739, 0.7706], ["Si", 0.6809, 0.9643, 0.8146], ["O", 0.4419, 0.1061, 0.8051], ["Hf", 0.8961, 0.2597, 0.612], ["Si", 0.6807, 0.5959, 0.698], ["Hf", 0.1249, 0.2864, 0.5243], ["O", 0.7696, 0.0515, 0.7289], ["O", 0.1451, 0.4172, 0.6715], ["O", 0.7235, 0.7437, 0.6897], ["N", 0.8152, 0.4264, 0.5969], ["Hf", 0.8815, 0.361, 0.7131], ["O", 0.1617, 0.928, 0.6776], ["Hf", 0.3714, 0.0188, 0.8527], ["Si", 0.852, 0.441, 0.9314], ["O", 0.0272, 0.4106, 0.7479], ["Hf", 0.0131, 0.006, 0.9437], ["N", 0.3638, 0.3992, 0.4427], ["N", 0.7565, 0.1395, 0.5985], ["O", 0.7593, 0.3192, 0.6633], ["O", 0.6642, 0.0322, 0.9569], ["O", 0.2196, 0.117, 0.8474], ["Hf", 0.8305, 0.9714, 0.6159], ["Si", 0.0787, 0.6135, 0.9369], ["Hf", 0.8886, 0.7505, 0.535], ["O", 0.941, 0.3023, 0.5199], ["N", 0.27, 0.873, 0.8837], ["O", 0.0347, 0.8535, 0.523], ["O", 0.5223, 0.2249, 0.9597], ["N", 0.0373, 0.7956, 0.8388], ["Si", 0.2638, 0.6916, 0.7774], ["O", 0.4588, 0.0584, 0.5675], ["Hf", 0.0596, 0.0744, 0.6638], ["N", 0.3625, 0.8593, 0.9773], ["O", 0.5712, 0.6084, 0.7314], ["O", 0.5239, 0.6687, 0.9629], ["Si", 0.6976, 0.4146, 0.6307], ["O", 0.372, 0.7925, 0.7709], ["Hf", 0.576, 0.1572, 0.6051], ["O", 0.4356, 0.9597, 0.4564], ["O", 0.3589, 0.38, 0.9883], ["Si", 0.124, 0.9609, 0.5067], ["Si", 0.5477, 0.524, 0.8426], ["Hf", 0.2724, 0.0732, 0.5785], ["O", 0.1263, 0.7305, 0.7607], ["N", 0.8693, 0.376, 0.9801], ["O", 0.9603, 0.5354, 0.919], ["O", 0.569, 0.1891, 0.7429], ["O", 0.1948, 0.452, 0.5193], ["O", 0.2798, 0.2482, 0.565], ["Si", 0.851, 0.3732, 0.487], ["Si", 0.4302, 0.178, 0.7615], ["O", 0.9475, 0.4512, 0.4584], ["Si", 0.1783, 0.7581, 0.8633], ["O", 0.8279, 0.3424, 0.8951], ["O", 0.2718, 0.9214, 0.5142], ["O", 0.3199, 0.7419, 0.4629], ["O", 0.6225, 0.1685, 0.8897], ["Hf", 0.2144, 0.3283, 0.6231], ["N", 0.7402, 0.4607, 0.5094], ["N", 0.9712, 0.0212, 0.8834], ["O", 0.8903, 0.8853, 0.4358], ["O", 0.1267, 0.0808, 0.5376], ["O", 0.3419, 0.4537, 0.6167], ["O", 0.7936, 0.5183, 0.716], ["O", 0.9334, 0.5828, 0.5439], ["N", 0.8942, 0.7875, 0.6026], ["O", 0.7919, 0.2783, 0.7561], ["O", 0.9966, 0.5671, 0.8064], ["Hf", 0.046, 0.143, 0.8395], ["O", 0.2042, 0.9968, 0.9556], ["O", 0.0255, 0.7517, 0.9534], ["O", 0.6568, 0.8855, 0.7696], ["O", 0.445, 0.5421, 0.5322], ["O", 0.3724, 0.3146, 0.7663], ["O", 0.635, 0.4051, 0.8334], ["O", 0.9718, 0.0147, 0.805], ["O", 0.4983, 0.0965, 0.6545], ["Hf", 0.7119, 0.7217, 0.6192], ["O", 0.7883, 0.2658, 0.46], ["Si", 0.0082, 0.7128, 0.7931], ["N", 0.7112, 0.1131, 0.8088], ["Hf", 0.8166, 0.8759, 0.7235], ["Hf", 0.4937, 0.8651, 0.576], ["Si", 0.6598, 0.7803, 0.8568], ["O", 0.6687, 0.7363, 0.904], ["N", 0.7238, 0.5242, 0.9495], ["Hf", 0.1612, 0.5723, 0.699], ["Si", 0.8011, 0.513, 0.554], ["O", 0.9785, 0.3116, 0.8232], ["N", 0.4989, 0.7963, 0.5182], ["O", 0.0089, 0.1737, 0.9626], ["O", 0.4193, 0.4931, 0.8195], ["O", 0.3208, 0.9001, 0.6102], ["N", 0.6036, 0.6652, 0.8258], ["O", 0.3441, 0.0975, 0.731], ["N", 0.2158, 0.6916, 0.6531], ["Hf", 0.347, 0.0168, 0.677], ["N", 0.6556, 0.8951, 0.6058], ["Si", 0.3459, 0.7696, 0.6423], ["O", 0.1566, 0.6533, 0.8968], ["N", 0.8819, 0.9163, 0.98], ["O", 0.5625, 0.9028, 0.8423]]}, "structure_after_r2scan": {"lattice_angstrom": [[10.88, 0.0, 0.0], [0.0, 10.88, 0.0], [0.0, 0.0, 32.35]], "sites_fractional": [["Si", 0.0057, 0.9781, 0.4179], ["Si", 0.2704, 0.2859, 0.425], ["Si", 0.0346, 0.517, 0.4214], ["Si", 0.2388, 0.711, 0.4174], ["Si", 0.5197, 0.0198, 0.4157], ["Si", 0.7299, 0.2136, 0.4185], ["Si", 0.4844, 0.4808, 0.4143], ["Si", 0.7942, 0.7798, 0.43], ["Si", 0.1291, 0.3743, 0.3781], ["Si", 0.3747, 0.1367, 0.3807], ["Si", 0.1372, 0.8656, 0.3772], ["Si", 0.3807, 0.6204, 0.3725], ["Si", 0.6317, 0.3677, 0.3786], ["Si", 0.8854, 0.1205, 0.3791], ["Si", 0.6365, 0.8689, 0.3826], ["Si", 0.8859, 0.6315, 0.3837], ["Si", 0.0019, 0.2512, 0.3366], ["Si", 0.2552, 0.0042, 0.3375], ["Si", 0.0011, 0.7493, 0.3362], ["Si", 0.2481, 0.4977, 0.3342], ["Si", 0.5001, 0.252, 0.3357], ["Si", 0.7535, 0.9972, 0.3373], ["Si", 0.5074, 0.7545, 0.3365], ["Si", 0.756, 0.5047, 0.3392], ["Si", 0.125, 0.125, 0.2943], ["Si", 0.375, 0.375, 0.2943], ["Si", 0.125, 0.625, 0.2943], ["Si", 0.375, 0.875, 0.2943], ["Si", 0.625, 0.125, 0.2943], ["Si", 0.875, 0.375, 0.2943], ["Si", 0.625, 0.625, 0.2943], ["Si", 0.875, 0.875, 0.2943], ["Si", 0.0, 0.0, 0.2522], ["Si", 0.25, 0.25, 0.2522], ["Si", 0.0, 0.5, 0.2522], ["Si", 0.25, 0.75, 0.2522], ["Si", 0.5, 0.0, 0.2522], ["Si", 0.75, 0.25, 0.2522], ["Si", 0.5, 0.5, 0.2522], ["Si", 0.75, 0.75, 0.2522], ["Si", 0.125, 0.375, 0.2102], ["Si", 0.375, 0.125, 0.2102], ["Si", 0.125, 0.875, 0.2102], ["Si", 0.375, 0.625, 0.2102], ["Si", 0.625, 0.375, 0.2102], ["Si", 0.875, 0.125, 0.2102], ["Si", 0.625, 0.875, 0.2102], ["Si", 0.875, 0.625, 0.2102], ["Si", 0.0, 0.25, 0.1682], ["Si", 0.25, 0.0, 0.1682], ["Si", 0.0, 0.75, 0.1682], ["Si", 0.25, 0.5, 0.1682], ["Si", 0.5, 0.25, 0.1682], ["Si", 0.75, 0.0, 0.1682], ["Si", 0.5, 0.75, 0.1682], ["Si", 0.75, 0.5, 0.1682], ["Si", 0.125, 0.125, 0.1261], ["Si", 0.375, 0.375, 0.1261], ["Si", 0.125, 0.625, 0.1261], ["Si", 0.375, 0.875, 0.1261], ["Si", 0.625, 0.125, 0.1261], ["Si", 0.875, 0.375, 0.1261], ["Si", 0.625, 0.625, 0.1261], ["Si", 0.875, 0.875, 0.1261], ["Si", 0.9935, 0.007, 0.0833], ["Si", 0.2466, 0.2459, 0.0845], ["Si", 0.9991, 0.5023, 0.0826], ["Si", 0.2468, 0.75, 0.0844], ["Si", 0.5016, 0.9994, 0.0827], ["Si", 0.7414, 0.2556, 0.0848], ["Si", 0.4977, 0.5061, 0.0845], ["Si", 0.747, 0.75, 0.0833], ["Si", 0.1187, 0.3651, 0.0429], ["Si", 0.3707, 0.122, 0.0408], ["Si", 0.1135, 0.8709, 0.0426], ["Si", 0.3654, 0.6215, 0.0426], ["Si", 0.6166, 0.3791, 0.0416], ["Si", 0.8551, 0.1284, 0.0422], ["Si", 0.6203, 0.8685, 0.0393], ["Si", 0.8697, 0.6284, 0.039], ["Si", 0.969, 0.264, 0.0015], ["Si", 0.2705, 0.9614, 0.0037], ["Si", 0.9642, 0.7842, 0.9973], ["Si", 0.2538, 0.478, 0.0026], ["Si", 0.4655, 0.2794, 0.0014], ["Si", 0.7528, 0.9869, 0.9974], ["Si", 0.4743, 0.7551, 0.9993], ["Si", 0.7646, 0.4779, 0.9994], ["Si", 0.9583, 0.9289, 0.8435], ["N", 0.1718, 0.5426, 0.9673], ["O", 0.992, 0.2497, 0.6716], ["N", 0.3116, 0.5699, 0.7494], ["N", 0.4789, 0.7188, 0.6091], ["O", 0.0923, 0.0117, 0.4587], ["O", 0.2144, 0.4226, 0.8072], ["Hf", 0.4979, 0.5404, 0.5898], ["O", 0.2667, 0.689, 0.8257], ["N", 0.7093, 0.6407, 0.5619], ["Si", 0.3437, 0.4532, 0.7833], ["N", 0.8043, 0.884, 0.8415], ["Hf", 0.3176, 0.5383, 0.4824], ["O", 0.9185, 0.7881, 0.7646], ["O", 0.594, 0.3608, 0.6059], ["N", 0.9366, 0.9441, 0.6712], ["Hf", 0.0639, 0.7954, 0.649], ["O", 0.0199, 0.669, 0.6864], ["N", 0.4438, 0.0317, 0.9125], ["O", 0.0087, 0.085, 0.607], ["N", 0.1561, 0.5996, 0.442], ["Hf", 0.6265, 0.6338, 0.5005], ["Si", 0.3961, 0.8579, 0.4858], ["Si", 0.7288, 0.1649, 0.7566], ["N", 0.2508, 0.1482, 0.6361], ["Si", 0.3372, 0.9258, 0.9292], ["Si", 0.5676, 0.1126, 0.9312], ["O", 0.5341, 0.5736, 0.4514], ["Si", 0.0693, 0.4386, 0.7955], ["O", 0.0792, 0.3305, 0.5879], ["Hf", 0.7321, 0.2659, 0.8537], ["N", 0.6591, 0.5602, 0.6481], ["O", 0.4265, 0.8542, 0.6792], ["O", 0.1976, 0.2443, 0.467], ["O", 0.6243, 0.1152, 0.4339], ["N", 0.7728, 0.7407, 0.481], ["O", 0.5478, 0.5494, 0.8913], ["Si", 0.627, 0.6194, 0.9272], ["Hf", 0.5618, 0.7497, 0.7716], ["Si", 0.701, 0.9717, 0.8136], ["O", 0.4565, 0.1109, 0.8034], ["Hf", 0.9133, 0.2724, 0.6104], ["Si", 0.7006, 0.6092, 0.6962], ["Hf", 0.1336, 0.2934, 0.5224], ["O", 0.7887, 0.0606, 0.7274], ["O", 0.1704, 0.4291, 0.6695], ["O", 0.7446, 0.7554, 0.6862], ["N", 0.8307, 0.4372, 0.5949], ["Hf", 0.9013, 0.3734, 0.7119], ["O", 0.1804, 0.9391, 0.6749], ["Hf", 0.3887, 0.0196, 0.8516], ["Si", 0.8628, 0.4397, 0.9309], ["O", 0.0503, 0.4262, 0.7452], ["Hf", 0.0216, 0.0047, 0.9453], ["N", 0.3701, 0.4019, 0.4412], ["N", 0.7734, 0.1508, 0.5981], ["O", 0.7809, 0.3333, 0.6619], ["O", 0.6718, 0.036, 0.9568], ["O", 0.2376, 0.1199, 0.8467], ["Hf", 0.8485, 0.981, 0.6138], ["Si", 0.0867, 0.6139, 0.9349], ["Hf", 0.8969, 0.7579, 0.532], ["O", 0.9473, 0.3034, 0.5206], ["N", 0.288, 0.8733, 0.882], ["O", 0.0415, 0.8624, 0.5201], ["O", 0.5261, 0.2281, 0.9588], ["N", 0.0575, 0.808, 0.8358], ["Si", 0.284, 0.7017, 0.7764], ["O", 0.4738, 0.0684, 0.5646], ["Hf", 0.0778, 0.0869, 0.6623], ["N", 0.372, 0.8608, 0.9768], ["O", 0.5938, 0.6265, 0.7305], ["O", 0.5381, 0.6747, 0.9622], ["Si", 0.7148, 0.4263, 0.6295], ["O", 0.3908, 0.8058, 0.7724], ["Hf", 0.5926, 0.1685, 0.6014], ["O", 0.4379, 0.962, 0.4536], ["O", 0.3633, 0.38, 0.9873], ["Si", 0.133, 0.9687, 0.5042], ["Si", 0.5688, 0.5342, 0.8418], ["Hf", 0.2871, 0.081, 0.5753], ["O", 0.1477, 0.7403, 0.7585], ["N", 0.8768, 0.3762, 0.9797], ["O", 0.9686, 0.5345, 0.9169], ["O", 0.5895, 0.1981, 0.7425], ["O", 0.2038, 0.4582, 0.5175], ["O", 0.2919, 0.2552, 0.5619], ["Si", 0.8579, 0.3709, 0.4862], ["Si", 0.4497, 0.1865, 0.7603], ["O", 0.9564, 0.4427, 0.4566], ["Si", 0.1926, 0.7621, 0.8618], ["O", 0.8451, 0.3365, 0.8947], ["O", 0.28, 0.9263, 0.5122], ["O", 0.3243, 0.7441, 0.4616], ["O", 0.6288, 0.1713, 0.8894], ["Hf", 0.2322, 0.338, 0.6204], ["N", 0.7504, 0.4644, 0.5078], ["N", 0.9914, 0.0268, 0.8844], ["O", 0.8949, 0.8917, 0.435], ["O", 0.1371, 0.0871, 0.5356], ["O", 0.3591, 0.4628, 0.6127], ["O", 0.8124, 0.5306, 0.7146], ["O", 0.9455, 0.5913, 0.5399], ["N", 0.9087, 0.7977, 0.6003], ["O", 0.8141, 0.2866, 0.7542], ["O", 0.0167, 0.5791, 0.8038], ["Hf", 0.0659, 0.1567, 0.8422], ["O", 0.2138, 0.9975, 0.9538], ["O", 0.0307, 0.7493, 0.9525], ["O", 0.6763, 0.8937, 0.7685], ["O", 0.4566, 0.549, 0.5303], ["O", 0.3949, 0.325, 0.7648], ["O", 0.6534, 0.4128, 0.8342], ["O", 0.9931, 0.032, 0.8064], ["O", 0.5189, 0.1074, 0.6511], ["Hf", 0.7266, 0.7325, 0.6163], ["O", 0.7913, 0.2619, 0.4608], ["Si", 0.0287, 0.7248, 0.7909], ["N", 0.7301, 0.1211, 0.808], ["Hf", 0.836, 0.8859, 0.721], ["Hf", 0.5096, 0.8765, 0.5725], ["Si", 0.684, 0.788, 0.8569], ["O", 0.6879, 0.7418, 0.9038], ["N", 0.7333, 0.5232, 0.9477], ["Hf", 0.1818, 0.5825, 0.6978], ["Si", 0.8144, 0.5201, 0.5513], ["O", 0.0062, 0.3239, 0.8209], ["N", 0.5087, 0.8029, 0.5156], ["O", 0.0175, 0.1727, 0.9632], ["O", 0.4443, 0.5085, 0.816], ["O", 0.3384, 0.9101, 0.608], ["N", 0.6297, 0.6729, 0.8252], ["O", 0.3651, 0.1111, 0.7277], ["N", 0.2365, 0.702, 0.6515], ["Hf", 0.3678, 0.0281, 0.6741], ["N", 0.6743, 0.9058, 0.6003], ["Si", 0.3665, 0.7803, 0.6399], ["O", 0.16, 0.6582, 0.8942], ["N", 0.8838, 0.9132, 0.979], ["O", 0.583, 0.9078, 0.8413]]}, "definitions": "The barrier for holes is the channel's valence edge less the insulator's, and that for electrons is the insulator's conduction edge less the channel's. By our own rule, the glass's valence edge passes over one filled level for every 20 anions, which in oxides usually puts it 0.2 to 0.7 eV under the highest, and with nitrogen can put it further. Its conduction edge passes over up to as many empty levels that are spread over fewer than ten atoms.", "run_times": ["r²SCAN and HSE06 on the channel's crystal in our DFT code (8 atoms): 26 s on 16 vCPUs (Intel Xeon).", "melt, quench and vibrations of the glass with PET-MAD, 6 runs (115 atoms): 854 to 1,051 s each on 4 vCPUs (Intel Xeon).", "r²SCAN relaxation of the glass in our DFT code, 6 runs (115 atoms): 236 to 653 s each on 16 vCPUs (AMD EPYC, Intel Xeon).", "levels of the glass in our DFT code, once with HSE06 and twice with dielectric-dependent PBE0, 6 runs (115 atoms): 371 to 862 s each on 16 vCPUs (AMD EPYC, Intel Xeon).", "melt and quench of the insulator on the channel with PET-MAD, 10 runs (228 atoms): 1,115 to 1,429 s each on 16 vCPUs (AMD EPYC).", "r²SCAN relaxation of the stack in our DFT code, 10 runs (228 atoms): 126 to 546 s each on 16 vCPUs (AMD EPYC, Intel Xeon)."]}